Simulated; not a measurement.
{"formula": "Cr5Rh6Ga", "space_group": "Immm", "property": "altermagnetism and spin splitting", "method": {"name": "r²SCAN", "program": "dft", "known_error": "Its classing of a given order agreed with a second analysis for all 137 antiferromagnets in our tests, so it is as sure as the calculated order and structure."}, "notes": ["The remaining notes are on the crystal's structure and ground state.", "r²SCAN puts the magnetic metals Cr, Fe and Co too low in energy beside many of their compounds, so one that has been made can seem unstable, most of all where that element is among its competing phases.", "r²SCAN can give a metal moments that are too large, or that the real one lacks, and can choose the wrong order.", "r²SCAN's large moments on Cr made several metals' volumes over 5% too large in our tests."], "structure": {"cell": {"a": 3.92, "b": 7.09, "c": 11.748}, "sites": [["Cr", "2a", 0, 0, 0], ["Cr", "4i", 0, 0, 0.3224], ["Cr", "4j", 0.5, 0, 0.1588], ["Rh", "4h", 0, 0.2338, 0.5], ["Rh", "8l", 0, 0.2574, 0.1664], ["Ga", "2d", 0.5, 0, 0.5]], "relaxed_in": "r²SCAN", "starting_structure": "a calculated one from the Alexandria database"}, "values": {"is_altermagnet": false, "largest_spin_moment_within_a_sphere_μB": 2.9}, "ground_state": {"method": "r²SCAN", "program": "dft", "energy_above_hull_meV_per_atom": 21, "magnetic_order": "antiferromagnetic"}, "notes_on_the_results": {"notes": ["In the calculated order, spins are opposed in all of the Cr1–Cr3 pairs at 2.71 Å and in all of the Cr2–Cr3 pairs at 2.75 Å. An element's sites are numbered as they come in the structure. The real crystal's pattern can be another.", "It isn't an altermagnet, since a translation takes one spin's atoms to the other's, which makes the two spins' bands the same at every k-point. None of the orders that were searched is one."]}}